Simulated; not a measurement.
{"material": "amorphous GaLuO₃ on 4H-SiC", "family": "amorphous insulators on GaN and silicon carbide", "design": {"channel": "4H-SiC", "host": "Ga", "guest": "Lu", "share": 0.5, "nitrogen": 0}, "what": "one cell of amorphous GaLuO₃", "formula": "Ga22Lu22O66", "method": "Quenched from the melt with the learned potential PET-MAD, which also gave the vibrations, and relaxed with its cell in r²SCAN (our DFT code). The gap with vibrations is from one snapshot, so its difference from the gap at rest is noisy. A gap is at Γ. It passes over one filled level for every 20 anions, and up to as many empty ones that are spread over fewer than ten atoms. The optical permittivity is from r²SCAN in VASP.", "check_against_measurements": {"summary": "Barriers for holes were compared with 18 photoemission values from three groups, mostly of simple oxides on GaN. A change of insulator within one group's values was 0.63 eV off, against 1.03 eV for predicting no change, but among the metal oxides alone it was hardly better than predicting no change. Barriers for electrons failed the same check (1.6 eV off, no better than no change), and oxynitrides, the interface's own dipole and the other properties are unchecked.", "properties": {"barrier for holes": {"bar": "missed, with an error in a change of 0.63 eV, where 0.5 was allowed and predicting no change gives 1.03", "least_change_taken_as_resolved": "0.65 eV"}}, "failed": {"barrier for electrons": "an error in a change of 1.63 eV, against a bar of 0.50 and 1.60 for predicting no change"}}, "known_limit": "Against 12 measured cases on GaN and SiC, ten of this method's conduction edges were within about 0.8 eV, as often high as low. MgO's was about 3 eV too low, and that of an oxide of Al and Ti 1.5 eV too high. So a change in the barrier for electrons between insulators was no better than predicting none.", "caveats": ["By our own rule, a cell is partly crystallised if its cations' strongest Bragg peak is over half a perfect crystal's. Glassy ones have 0.15 to 0.4 of it, and some lie between.", "The hybrid's gaps of these glasses can miss those of real films by about 2 eV either way. Silica's is 9.9 eV against a measured 8.9 (Afanas'ev and Stesmans, 2000), and MgO's barriers on GaN are 2.3 eV for holes and 0.1 for electrons, against a measured 1.2 and 2.8 (Supardan and colleagues, 2019)."], "quench_ps": 14.4, "partly_crystallised": false, "density_g_cm3": 7.247, "optical_permittivity_zz": 3.46, "gap_ev": {"r2scan": 3.216, "hse06": 4.392, "dielectric_dependent_pbe0": 5.506, "dielectric_dependent_pbe0_with_vibrations": 5.248}, "cations": {"Ga": {"anions_around": 4.318, "median_bond_angstrom": 1.881}, "Lu": {"anions_around": 6.227, "median_bond_angstrom": 2.233}}, "largest_force_left_ev_angstrom": 0.026, "structure_from_learned_potential": {"lattice_angstrom": [[11.367, 0.0, 0.0], [0.0, 11.367, 0.0], [0.0, 0.0, 11.367]], "sites_fractional": [["Ga", 0.8723, 0.736, 0.2152], ["O", 0.0197, 0.5861, 0.703], ["O", 0.712, 0.2029, 0.1792], ["Ga", 0.7975, 0.7843, 0.6521], ["O", 0.4479, 0.1343, 0.1194], ["O", 0.2785, 0.7092, 0.1417], ["O", 0.4692, 0.8678, 0.1115], ["Lu", 0.9248, 0.99, 0.7829], ["O", 0.9687, 0.0821, 0.1496], ["O", 0.0367, 0.8357, 0.8574], ["O", 0.0748, 0.7142, 0.4615], ["O", 0.4632, 0.3932, 0.1394], ["O", 0.199, 0.2733, 0.5257], ["O", 0.2413, 0.5366, 0.5482], ["Lu", 0.6498, 0.8554, 0.0198], ["Ga", 0.5604, 0.9167, 0.7346], ["Lu", 0.1502, 0.8379, 0.1157], ["O", 0.9695, 0.1291, 0.9054], ["Ga", 0.4231, 0.2723, 0.0396], ["Lu", 0.394, 0.0045, 0.9955], ["O", 0.0185, 0.4545, 0.4763], ["Ga", 0.0504, 0.7424, 0.7214], ["Ga", 0.7634, 0.3472, 0.2171], ["O", 0.9557, 0.8375, 0.6323], ["Lu", 0.6111, 0.3454, 0.5529], ["O", 0.7609, 0.2244, 0.9249], ["O", 0.8284, 0.4127, 0.8276], ["O", 0.3159, 0.8056, 0.919], ["O", 0.5557, 0.702, 0.9521], ["Lu", 0.2278, 0.9722, 0.7595], ["Lu", 0.3101, 0.5185, 0.1422], ["O", 0.0519, 0.4014, 0.842], ["O", 0.9066, 0.3127, 0.2982], ["O", 0.822, 0.6874, 0.8101], ["Ga", 0.6986, 0.0549, 0.5594], ["Ga", 0.9527, 0.6038, 0.4579], ["O", 0.5311, 0.518, 0.469], ["Lu", 0.6919, 0.5939, 0.4094], ["O", 0.5542, 0.961, 0.8894], ["O", 0.2584, 0.3461, 0.7623], ["O", 0.2086, 0.7576, 0.6801], ["Lu", 0.3844, 0.959, 0.5263], ["Ga", 0.4127, 0.7311, 0.0359], ["O", 0.3992, 0.8743, 0.7043], ["O", 0.1469, 0.2101, 0.2728], ["Ga", 0.9113, 0.7655, 0.9521], ["Ga", 0.3507, 0.7358, 0.7742], ["Lu", 0.6286, 0.6144, 0.7935], ["Lu", 0.431, 0.4299, 0.8055], ["O", 0.6199, 0.7699, 0.346], ["Ga", 0.924, 0.541, 0.8293], ["O", 0.8205, 0.9128, 0.944], ["O", 0.4215, 0.985, 0.34], ["Lu", 0.6342, 0.5576, 0.0943], ["Ga", 0.1955, 0.3883, 0.9148], ["Ga", 0.9193, 0.2914, 0.9025], ["O", 0.8868, 0.5979, 0.3017], ["Ga", 0.9862, 0.1693, 0.2798], ["O", 0.0746, 0.0368, 0.6811], ["O", 0.2465, 0.076, 0.9004], ["O", 0.6363, 0.7765, 0.6905], ["O", 0.6504, 0.4611, 0.2699], ["O", 0.7477, 0.7133, 0.1118], ["O", 0.2558, 0.2893, 0.0296], ["O", 0.9737, 0.1089, 0.4341], ["O", 0.8176, 0.6703, 0.5318], ["O", 0.1346, 0.8936, 0.2886], ["O", 0.3043, 0.506, 0.9491], ["O", 0.4973, 0.2758, 0.8966], ["O", 0.7597, 0.4367, 0.49], ["O", 0.7935, 0.4464, 0.0958], ["O", 0.5376, 0.2604, 0.3809], ["Lu", 0.8092, 0.0893, 0.054], ["O", 0.4745, 0.6287, 0.1728], ["Lu", 0.2454, 0.0455, 0.2924], ["Lu", 0.8802, 0.2993, 0.4946], ["Lu", 0.119, 0.1498, 0.0319], ["O", 0.1928, 0.0144, 0.4776], ["O", 0.8703, 0.8503, 0.3319], ["Lu", 0.5711, 0.1114, 0.2667], ["Lu", 0.0251, 0.9022, 0.4385], ["O", 0.9985, 0.2618, 0.6313], ["O", 0.2294, 0.0053, 0.1096], ["O", 0.4397, 0.6096, 0.7439], ["O", 0.5977, 0.4817, 0.9319], ["O", 0.9751, 0.7877, 0.1047], ["O", 0.7767, 0.9616, 0.6666], ["O", 0.6888, 0.0294, 0.4004], ["Ga", 0.312, 0.2452, 0.642], ["Ga", 0.6676, 0.3455, 0.8705], ["O", 0.6912, 0.9694, 0.1677], ["O", 0.4223, 0.3563, 0.606], ["Lu", 0.441, 0.7853, 0.2867], ["O", 0.3452, 0.7743, 0.4542], ["Ga", 0.5013, 0.3928, 0.2989], ["O", 0.9696, 0.6049, 0.9707], ["Ga", 0.7165, 0.8974, 0.316], ["Ga", 0.093, 0.1393, 0.5555], ["Lu", 0.9732, 0.4842, 0.1179], ["Ga", 0.2238, 0.6961, 0.5207], ["O", 0.7354, 0.2085, 0.574], ["O", 0.5498, 0.0148, 0.6049], ["O", 0.3443, 0.4377, 0.3439], ["O", 0.0045, 0.3162, 0.045], ["Ga", 0.382, 0.4796, 0.5029], ["O", 0.138, 0.486, 0.2092], ["O", 0.3272, 0.0921, 0.6564], ["Lu", 0.1028, 0.4157, 0.6525], ["Lu", 0.1592, 0.3807, 0.3584], ["O", 0.6121, 0.4214, 0.7261]]}, "structure_after_r2scan": {"lattice_angstrom": [[11.507, 0.183, 0.012], [0.183, 11.344, -0.053], [0.012, -0.053, 11.306]], "sites_fractional": [["Ga", 0.8784, 0.7402, 0.2157], ["O", 0.0212, 0.5859, 0.7074], ["O", 0.7071, 0.204, 0.1811], ["Ga", 0.7974, 0.7799, 0.6549], ["O", 0.4505, 0.1276, 0.1123], ["O", 0.2855, 0.7187, 0.1568], ["O", 0.4726, 0.8678, 0.1094], ["Lu", 0.9207, 0.9873, 0.7833], ["O", 0.9713, 0.0846, 0.1477], ["O", 0.0296, 0.8328, 0.8611], ["O", 0.0753, 0.7167, 0.459], ["O", 0.4443, 0.3844, 0.1409], ["O", 0.2028, 0.2732, 0.5232], ["O", 0.2424, 0.5397, 0.5508], ["Lu", 0.6505, 0.8615, 0.0155], ["Ga", 0.5579, 0.9121, 0.7313], ["Lu", 0.1516, 0.84, 0.1184], ["O", 0.9695, 0.1294, 0.9007], ["Ga", 0.4203, 0.2659, 0.0352], ["Lu", 0.3873, 0.9982, 0.9916], ["O", 0.0211, 0.4567, 0.4734], ["Ga", 0.0499, 0.7413, 0.7251], ["Ga", 0.7589, 0.3469, 0.2189], ["O", 0.9518, 0.833, 0.6342], ["Lu", 0.6123, 0.3449, 0.5529], ["O", 0.7633, 0.2257, 0.9285], ["O", 0.8277, 0.4159, 0.8312], ["O", 0.3205, 0.7961, 0.9238], ["O", 0.5681, 0.7044, 0.9512], ["Lu", 0.2219, 0.9719, 0.7427], ["Lu", 0.3084, 0.526, 0.1422], ["O", 0.0515, 0.3985, 0.8403], ["O", 0.9006, 0.3128, 0.2987], ["O", 0.8201, 0.6872, 0.8118], ["Ga", 0.6951, 0.0529, 0.5612], ["Ga", 0.9557, 0.6076, 0.454], ["O", 0.5353, 0.5303, 0.4883], ["Lu", 0.6885, 0.5929, 0.4147], ["O", 0.5484, 0.9596, 0.8855], ["O", 0.2606, 0.3501, 0.7592], ["O", 0.2061, 0.7605, 0.6819], ["Lu", 0.3869, 0.9588, 0.5243], ["Ga", 0.4236, 0.7285, 0.0351], ["O", 0.3978, 0.8712, 0.7017], ["O", 0.1464, 0.2157, 0.2759], ["Ga", 0.9071, 0.7645, 0.9586], ["Ga", 0.3495, 0.7356, 0.7732], ["Lu", 0.6312, 0.6088, 0.7928], ["Lu", 0.4286, 0.4302, 0.8073], ["O", 0.6204, 0.766, 0.3363], ["Ga", 0.925, 0.54, 0.8327], ["O", 0.819, 0.9187, 0.9455], ["O", 0.4193, 0.9843, 0.3375], ["Lu", 0.6472, 0.5678, 0.0935], ["Ga", 0.1933, 0.385, 0.9135], ["Ga", 0.9191, 0.2928, 0.903], ["O", 0.8934, 0.5992, 0.2965], ["Ga", 0.9896, 0.1746, 0.2773], ["O", 0.0635, 0.0309, 0.6693], ["O", 0.2333, 0.0574, 0.8959], ["O", 0.636, 0.7708, 0.6865], ["O", 0.6414, 0.4629, 0.2687], ["O", 0.7615, 0.7202, 0.1023], ["O", 0.2556, 0.274, 0.015], ["O", 0.9781, 0.1124, 0.4317], ["O", 0.8191, 0.6679, 0.5296], ["O", 0.1272, 0.9017, 0.2912], ["O", 0.2978, 0.5019, 0.9511], ["O", 0.5001, 0.2772, 0.896], ["O", 0.7572, 0.4333, 0.4887], ["O", 0.7959, 0.4466, 0.1015], ["O", 0.5371, 0.2614, 0.3798], ["Lu", 0.8108, 0.0902, 0.0571], ["O", 0.4785, 0.6258, 0.1629], ["Lu", 0.241, 0.0464, 0.2956], ["Lu", 0.8818, 0.2975, 0.4953], ["Lu", 0.117, 0.1453, 0.0263], ["O", 0.1982, 0.0136, 0.4831], ["O", 0.869, 0.8521, 0.3366], ["Lu", 0.5687, 0.1089, 0.264], ["Lu", 0.0215, 0.9077, 0.4443], ["O", 0.0038, 0.266, 0.6297], ["O", 0.2308, 0.0052, 0.1123], ["O", 0.4421, 0.6087, 0.7478], ["O", 0.5997, 0.4822, 0.9387], ["O", 0.9795, 0.7919, 0.1068], ["O", 0.7711, 0.9584, 0.6703], ["O", 0.6812, 0.0251, 0.402], ["Ga", 0.3168, 0.2482, 0.6378], ["Ga", 0.666, 0.3439, 0.8749], ["O", 0.6915, 0.9702, 0.1684], ["O", 0.4246, 0.358, 0.6049], ["Lu", 0.4382, 0.7857, 0.2834], ["O", 0.3435, 0.7744, 0.4535], ["Ga", 0.4982, 0.3902, 0.2924], ["O", 0.9666, 0.6022, 0.9766], ["Ga", 0.7143, 0.8937, 0.3156], ["Ga", 0.0961, 0.1424, 0.5544], ["Lu", 0.9732, 0.483, 0.1255], ["Ga", 0.2226, 0.6994, 0.5194], ["O", 0.7382, 0.2045, 0.5712], ["O", 0.5477, 0.0143, 0.6048], ["O", 0.3509, 0.4495, 0.3491], ["O", 0.0062, 0.3157, 0.0449], ["Ga", 0.3881, 0.4896, 0.5088], ["O", 0.142, 0.4859, 0.2087], ["O", 0.3272, 0.0947, 0.6574], ["Lu", 0.1052, 0.4183, 0.6516], ["Lu", 0.1686, 0.3866, 0.3621], ["O", 0.612, 0.4157, 0.7298]]}, "run_times": ["r²SCAN and HSE06 on the channel's crystal in our DFT code (8 atoms): 8 s on 16 vCPUs (Intel Xeon).", "melt, quench and vibrations of the glass with PET-MAD, 6 runs (110 atoms): 928 to 1,923 s each on 4 vCPUs (Intel Xeon).", "r²SCAN relaxation of the glass in our DFT code, 6 runs (110 atoms): 192 to 613 s each on 16 vCPUs (AMD EPYC, Intel Xeon).", "levels of the glass in our DFT code, once with HSE06 and twice with dielectric-dependent PBE0, 6 runs (110 atoms): 527 to 960 s each on 16 vCPUs (AMD EPYC, Intel Xeon).", "melt and quench of the insulator on the channel with PET-MAD, 10 runs (285 atoms): 599 to 1,773 s each on 16 vCPUs (AMD EPYC, Intel Xeon).", "r²SCAN relaxation of the stack in our DFT code, 10 runs (381 atoms): 177 to 664 s each on 16 vCPUs (AMD EPYC, Intel Xeon)."]}